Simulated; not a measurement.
{"formula": "BaRuTaO6", "space_group": "P312", "property": "relaxed structure and formation energy", "method": {"name": "r²SCAN", "program": "dft", "known_error": "On oxides and halides in our tests, it missed measured formation enthalpies by 0.07 eV per atom and volumes by 1% on average. Its competing phases and elements may have used any of our builds. Put on one zero, their energies agreed within 0.13 meV per atom in nine of ten, but about one magnetic run in fifty ended in another state."}, "notes": ["A learned potential took the relaxation's first steps, and DFT finished it. No distortion of lower symmetry was looked for, except any that an order of spins or orbitals brings, so the crystal may be unstable against one.", "The values with spin–orbit coupling rest on a further run, with no atom moved and the spins started along c. All the others leave it out.", "The hull is built from a list of measured and predicted phases of these elements, in the same method. Most of those were relaxed by a learned potential and then loosely by DFT, which in a few left the potential's cell as it was.", "In our tests the cohesive energies of 22 transition metals missed by 0.4 eV per atom on average, and a compound carries its elements' errors in proportion.", "The formation energy is relative to bcc Ba, hcp Ru, bcc Ta and O₂ molecules.", "Our list of phases has no other structure of this formula, so none was compared.", "Its gap is called direct or indirect in the zone of the magnetic cell, which is twice as large as the crystal's primitive cell and folds its bands.", "The magnetic orders were compared without spin–orbit coupling, which is strong on Ru, and can change which is lowest.", "r²SCAN can choose the wrong magnetic order, or give one to a crystal that really has none."], "caution": "Some of these results are doubtful; see the notes after them.", "structure": {"cell": {"a": 5.272, "c": 5.744}, "sites": [["Ba", "1a", 0, 0, 0], ["Ru", "1d", "1/3", "2/3", 0.5], ["Ta", "1f", "2/3", "1/3", 0.5], ["O", "6l", 0.0045, 0.3883, 0.3082]], "relaxed_in": "r²SCAN", "before_relaxation": {"source": "a calculated one from the Alexandria database", "space_group": "P312", "cell": {"a": 5.333, "c": 5.814}, "sites": [["Ba", "1a", 0, 0, 0], ["Ru", "1d", "1/3", "2/3", 0.5], ["Ta", "1f", "2/3", "1/3", 0.5], ["O", "6l", 0.003, 0.3874, 0.3081]]}}, "values": {"formation_energy_eV_per_atom": -2.428, "energy_above_hull_meV_per_atom": 47, "cohesive_energy_eV_per_atom": 6.13, "band_gap_eV": 1.5, "gap_is_direct": false, "least_direct_gap_eV": 1.55, "density_g_per_cm3": 6.19, "volume_Å3_per_atom": 15.36, "magnetic_order": "antiferromagnetic", "kind_of_order_is_decided_in_this_method": true, "net_moment_μB_per_formula_unit": 0.0, "formation_energy_with_spin_orbit_eV_per_atom": -2.427, "band_gap_with_spin_orbit_eV": 1.47, "dimensions_of_bonding": 3, "is_polar": false, "nearest_neighbours_Å": {"Ru–O": 1.96, "Ta–O": 1.99, "Ba–O": 2.7}, "neighbours": {"Ba": "6 O at 2.70 Å [BaO₆ octahedron, angles 82 to 99°]", "Ru": "6 O at 1.96 Å [RuO₆ octahedron, angles 80 to 99°]", "Ta": "6 O at 1.99 Å [TaO₆ octahedron, angles 78 to 99°]", "O": "1 Ru at 1.96 Å, 1 Ta at 1.99 Å (Ru–O–Ta 101°) and 1 Ba at 2.70 Å"}, "shortest_distances_of_other_pairs_Å": {"Ru–Ta": 3.04}, "lowest_mixture_of_other_formulas": [{"formula": "BaRu2O6", "space_group": "P-31m", "share_of_atoms": 0.5, "formation_energy_eV_per_atom": -1.666, "structure_is_by_analogy": true}, {"formula": "BaTa2O6", "space_group": "Pbam", "share_of_atoms": 0.5, "formation_energy_eV_per_atom": -3.283, "structure_is_by_analogy": true}], "energy_above_that_mixture_meV_per_atom": 47}, "notes_on_the_results": {"notes": ["Through its 6 O, Ba shares corners with 6 Ru and 6 Ta. Through its 6 O, Ru shares edges with 3 Ta, and corners with 6 Ba. Through its 6 O, Ta shares edges with 3 Ru, and corners with 6 Ba.", "A non-collinear magnetic order, of which none was calculated, is likely to be lower.", "Without a U, the gap in r²SCAN of a compound with moments on an open d shell can be several times too narrow."]}, "run_times": {"relaxation_and_ground_state": ["The learned potential PET-MAD, first guess at the structure, which DFT may not use (9 atoms): 13 s on 4 vCPUs (AMD EPYC).", "r²SCAN single point, 8 runs: from 7 s (9 atoms, 4×4×4 k-mesh, light settings) to 23 s (9 atoms, 7×7×7 k-mesh, spin-polarised) on 4 vCPUs (AMD EPYC), summing to 2.1 min.", "r²SCAN single point (18 atoms, 162 k-points, spin-polarised): 23 s on 16 vCPUs (AMD EPYC).", "r²SCAN relaxation (9 atoms, 81 k-points, spin-polarised, 5 steps): 21 s on 4 vCPUs (AMD EPYC).", "r²SCAN single point with band energies, 3 runs (18 atoms, spin-polarised): from 10 s (24 k-points, bands at 15 k-points) to 39 s (162 k-points, bands at 67 k-points) on 16 vCPUs (AMD EPYC), summing to 75 s.", "r²SCAN+SOC single point with band energies (18 atoms, 24 k-points, bands at 15 k-points): 18 s on 16 vCPUs (AMD EPYC).", "Together these used 41 vCPU-minutes."]}}